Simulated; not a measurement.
{"material": "amorphous Zr₆₂Nb₂₄Hf₁₄ oxide", "nominal_atomic_percent": {"Hf": 4.49, "Nb": 7.69, "O": 67.95, "Zr": 19.87}, "how_its_cells_were_made": "The learned potential PET-MAD-S 1.6 cooled 6 melts of about 102 atoms (starting temperature 3600 to 4400 K) at 79 to 97 K/ps, with its pressure corrected to DFT's, to 45% of their starting temperature, and then to 300 K in a few ps. VASP, in r²SCAN+rVV10 without spin, then relaxed each glass's atoms and volume at 0 K. Springs kept the hot anions from pairing. So fast a quench leaves more disorder than a real glass has, and the composition may really crystallise or unmix.", "cell": "Number 6 of 6. One cell's values scatter about the glass's.", "atoms_in_the_cell": {"Hf": 5, "Nb": 8, "O": 70, "Zr": 20}, "structure": {"method": "A learned potential's quench, last relaxed in r²SCAN+rVV10 by our DFT code.", "cubic_cell_side_angstrom": 10.901, "positions_angstrom": {"Hf": [[10.14, 0.94, 9.37], [8.27, 4.59, 1.59], [0.26, 7.03, 2.7], [5.03, 5.36, 0.03], [4.6, 10.57, 2.63]], "Nb": [[9.63, 9.81, 3.45], [0.3, 4.07, 0.09], [9.54, 6.19, 9.13], [5.96, 4.99, 4.86], [9.0, 5.54, 4.62], [5.42, 7.41, 8.4], [0.28, 9.86, 0.82], [1.97, 9.46, 8.48]], "O": [[4.35, 8.84, 5.75], [5.31, 7.47, 10.43], [2.76, 4.25, 4.2], [6.25, 9.36, 8.71], [6.72, 5.84, 1.15], [3.2, 1.27, 9.61], [7.58, 2.58, 1.5], [5.63, 5.55, 8.89], [9.19, 10.88, 1.69], [1.79, 7.69, 9.14], [6.47, 7.38, 6.9], [5.22, 3.45, 10.23], [7.25, 9.32, 0.45], [1.42, 8.18, 1.31], [10.72, 8.33, 4.22], [3.13, 1.87, 5.91], [0.09, 5.64, 4.31], [10.19, 10.36, 5.37], [6.45, 10.3, 5.85], [1.79, 5.73, 6.42], [10.22, 7.74, 8.36], [7.89, 7.15, 9.46], [9.39, 5.31, 0.02], [0.85, 0.25, 8.32], [1.48, 8.64, 6.71], [2.17, 7.09, 3.72], [10.33, 2.88, 9.77], [5.3, 3.6, 3.71], [7.12, 6.56, 4.23], [8.2, 0.44, 9.74], [0.84, 3.03, 7.05], [3.98, 4.16, 1.41], [7.52, 2.09, 5.62], [1.83, 9.84, 10.46], [1.87, 3.18, 0.16], [8.08, 9.23, 4.25], [9.96, 8.57, 1.86], [6.5, 0.4, 2.52], [9.32, 1.37, 7.45], [5.21, 1.37, 7.72], [5.6, 8.81, 3.17], [5.47, 0.84, 10.89], [10.09, 9.73, 10.13], [9.08, 1.04, 3.87], [3.22, 5.97, 10.25], [3.83, 9.04, 9.16], [9.22, 6.94, 5.84], [8.77, 9.59, 7.35], [0.22, 0.92, 0.45], [0.57, 5.38, 9.55], [7.59, 4.8, 5.94], [3.61, 1.43, 2.07], [9.24, 6.04, 2.68], [7.73, 4.16, 3.54], [1.14, 2.37, 3.8], [3.34, 10.69, 4.15], [4.61, 6.4, 4.68], [4.32, 9.38, 1.03], [9.79, 3.8, 5.25], [10.16, 3.43, 1.65], [5.1, 4.31, 6.35], [5.2, 1.29, 4.35], [4.21, 6.8, 1.6], [3.79, 6.89, 7.54], [9.45, 5.02, 7.81], [0.56, 10.62, 2.68], [1.23, 5.45, 1.65], [3.17, 3.72, 8.33], [7.34, 3.29, 8.39], [3.21, 10.68, 7.51]], "Zr": [[4.47, 0.04, 5.86], [2.94, 7.33, 5.58], [4.88, 10.89, 9.17], [0.95, 4.05, 5.3], [7.44, 0.61, 0.74], [2.32, 1.89, 7.75], [6.29, 8.3, 5.05], [10.31, 8.52, 6.34], [8.39, 0.24, 5.98], [3.06, 8.01, 0.04], [3.8, 2.36, 0.29], [6.96, 2.15, 3.62], [3.39, 2.31, 3.95], [10.64, 1.62, 2.55], [2.31, 5.6, 8.43], [8.7, 3.27, 6.99], [5.44, 3.45, 8.15], [8.23, 9.14, 9.29], [3.01, 5.52, 2.61], [6.09, 7.98, 1.36]]}}, "density": {"method": "The volume that VASP's r²SCAN+rVV10 gave after the learned potential's quench.", "known_error": "It was 4% from the measured density (root mean square) in 45 oxide glasses and dense films.", "g_per_cm3": 5.87}, "thermal_conductivity": {"method": "Calculated by the harmonic theory of Allen and Feldman, in r²SCAN+rVV10 without spin, by our plane-wave PAW DFT code. That relaxed the cell's atoms again at its volume, to 0.003 eV/Å, and found its force constants by perturbation theory, at 500 eV and Γ. They were interpolated to 4×4×4 wavevectors, with the long-ranged forces of the Born charges. A mode's diffusivity sums its couplings to the others by the heat flux, and we gave that sum's delta function a Gaussian's standard deviation of 1.1 meV, which is four spacings of the lower half of the modes. The modes have Bose–Einstein statistics, and the structure is frozen at every temperature. Anharmonicity, the long free paths of sound waves, any electrons' heat and a film's interfaces are left out.", "known_error": "It usually reads low, and it failed its check on films. For about 55 bulk oxide glasses at room temperature, it gave a median 0.8 of the measured value, and 0.65 to 1.1 for eight in ten. About a quarter of those were measured as diffusivities, which we multiplied by our own heat capacities. For 19 oxide and nitride films the median was 0.8 too, but that range was 0.5 to 1.6, and it predicted the changes between one laboratory's films no better than assuming none. In–Zn and In–Ga–Zn oxides read 0.45 to 0.75, and no oxide of Hf or Zr could be checked. Other temperatures are nearly unchecked, and the cold values can be much lower still, as Si₃N₄'s was at 100 K.", "at_300_k_w_per_m_k": 0.934, "along_x_y_and_z_at_300_k_w_per_m_k": [0.873, 0.996, 0.932], "by_temperature_w_per_m_k": {"100 K": 0.449, "150 K": 0.636, "200 K": 0.771, "250 K": 0.867, "300 K": 0.934, "400 K": 1.02, "500 K": 1.06, "600 K": 1.09}}, "dielectric_response": {"method": "Perturbation theory in r²SCAN+rVV10 by our DFT code, on a shifted 2×2×2 mesh, with the ions' part from the harmonic modes at Γ. One soft mode can dominate that part in a cell.", "known_error": "These weren't themselves checked against measurements. In 356 oxide cells both constants were a median 2% above those of a method in VASP, whose static constant erred by about 25% against measured oxides. That one was 1.6 to 1.8 times too high for five of nine films with much La or Zr, and only 0.4 to 0.6 of the four highest measured constants, those of Nb₂O₅, SrTa₂O₆, LaLuO₃ and a bismuth borate.", "electronic_dielectric_constant": 4.77, "static_dielectric_constant": 24.0, "mean_born_charges_e": {"Hf": 5.19, "Nb": 5.81, "O": -2.56, "Zr": 5.35}}, "run_times": ["r²SCAN+rVV10 relaxation, perturbation theory with a field and Allen–Feldman sums in our DFT code (103 atoms): 691 s on 16 vCPUs (AMD EPYC)."]}